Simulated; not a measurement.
{"formula": "CrPO4·H2O", "space_group": "C2/c", "property": "electric field gradients and quadrupole couplings", "method": {"name": "r²SCAN+U (U = 1 eV on Cr)", "program": "dft", "known_error": "In our tests on 74 crystals, none a known magnet or with a U, 83 quadrupole couplings lay typically 10% from the measured ones, but small ones can be far off, and in four salts with nearly degenerate d orbitals Fe's Mössbauer splittings were mostly 1.6 to 3 times too large."}, "notes": ["The gradients are for atoms at rest. Vzz is the tensor's principal value of largest size. A coupling is the size of eQVzz/h, for the isotope's tabulated quadrupole moment Q (Stone, IAEA, INDC(NDS)-0833, 2021). A site's number counts its element's sites in the structure's order.", "The gradients are those of the magnetic state, whose order, uneven filling of the orbitals or slight distortion can give a site a gradient or an asymmetry that the structure's symmetry forbids. Where it makes a site's atoms differ, the largest is given. An NQR line leaves out the hyperfine field of that order, which would split it.", "Our tests had no ²H. Where water or a CH₃, NH₃ or NH₄ group turns, a measured coupling is an average, and can be far smaller.", "The remaining notes are on the crystal's structure and ground state.", "In our tests on oxides, the gap in r²SCAN with a U missed measured ones by 0.5 eV on average, and was about as often too wide as too narrow.", "r²SCAN+U can choose the wrong magnetic order, or give one to a crystal that really has none."], "caution": "Some of these results are doubtful; see the notes after them.", "values": {"sites": {"Cr": {"Vzz_1e21_V_per_m2": 8.04, "asymmetry": 0.43, "isotope": "53Cr", "quadrupole_coupling_size_MHz": 29.2, "highest_NQR_line_MHz": 15.0}, "H": {"Vzz_1e21_V_per_m2": 2.01, "asymmetry": 0.07, "isotope": "2H", "quadrupole_coupling_size_MHz": 0.139, "highest_NQR_line_MHz": 0.106}, "P": {"Vzz_1e21_V_per_m2": -1.63, "asymmetry": 0.68}, "O1": {"Vzz_1e21_V_per_m2": 6.55, "asymmetry": 0.84, "Vzz_axis": "at 36° to the line to its nearest atom, an H", "isotope": "17O", "quadrupole_coupling_size_MHz": 4.05, "highest_NQR_line_MHz": 1.1}, "O2": {"Vzz_1e21_V_per_m2": 9.97, "asymmetry": 0.36, "Vzz_axis": "towards a neighbouring P", "isotope": "17O", "quadrupole_coupling_size_MHz": 6.17, "highest_NQR_line_MHz": 1.81}, "O3": {"Vzz_1e21_V_per_m2": 8.73, "asymmetry": 0.85, "Vzz_axis": "towards a neighbouring P", "isotope": "17O", "quadrupole_coupling_size_MHz": 5.4, "highest_NQR_line_MHz": 1.46}}}, "structure": {"cell": {"a": 6.562, "b": 7.768, "c": 7.283, "beta": 116.18}, "sites": [["Cr", "4c", 0.25, 0.25, 0], ["H", "8f", 0.0928, 0.0445, 0.7005], ["P", "4e", 0, 0.4185, 0.25], ["O", "4e", 0, 0.8786, 0.25], ["O", "8f", 0.0212, 0.3086, 0.0864], ["O", "8f", 0.2148, 0.4661, 0.8476]], "relaxed_in": "r²SCAN+U (U = 1 eV on Cr)", "starting_structure": "a guess, made by putting other elements into another crystal's structure, and relaxing or resizing it with learned potentials"}, "ground_state": {"method": "r²SCAN+U", "program": "dft", "energy_above_hull_meV_per_atom": 0, "magnetic_order": "ferromagnetic"}, "notes_on_the_results": {"notes": ["By Löwdin's projections, O1's p orbital along the axis of Vzz holds 1.52 electrons, and the two across it 1.74 each on average; O2's p orbital along the axis of Vzz holds 1.55 electrons, and the two across it 1.79 each on average; O3's p orbital along the axis of Vzz holds 1.56 electrons, and the two across it 1.77 each on average. These counts move charge from anions to cations, so they compare only between sites with like neighbours, and to about 0.03 electron. In our tests such counts followed large changes of a gradient, but not always those of about 10%.", "Where the asymmetry is near 1, Vzz's sign and axis say little."]}, "run_times": {"this_property": ["r²SCAN+U single point with electric field gradients (18 atoms, 384 k-points, spin-polarised): 58 s on 16 vCPUs (Intel Xeon).", "r²SCAN+U single point (18 atoms, 384 k-points, spin-polarised): 28 s on 16 vCPUs (Intel Xeon).", "Together these used 23 vCPU-minutes."]}}